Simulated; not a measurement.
{"formula": "Mg4In3Ga2", "space_group": "C2/m", "property": "Bader charges", "method": {"name": "r²SCAN, with Bader's analysis of the density", "program": "our DFT code", "known_error": "In our tests on over 100 crystals, our DFT code's and VASP's mean charges of an element differed by 0.01 e in the median, and by about 0.3 e at most, in perchlorates, where our DFT code's match a calculation with all the electrons."}, "notes": ["Sites are numbered by element in the order of the structure's list, and are given only where an element's atoms differ by 0.05 e or more.", "A Bader charge is not an oxidation state: in a salt it's usually smaller, and in an alloy it also counts how the atoms share the space.", "Our own script averages the atoms' charges, and gives any maximum of the density on a bond between two like atoms of a non-metal or metalloid to those atoms.", "Electrons between the atoms, as in an electride, count as an atom's unless the density has a maximum there."], "caution": "The crystal's structure or ground state is in some doubt; see the notes after the results.", "structure": {"cell": {"a": 9.793, "b": 4.304, "c": 10.526, "beta": 117.49}, "sites": [["Mg", "4i", 0.0894, 0, 0.3956], ["Mg", "4i", 0.3608, 0, 0.1153], ["In", "2a", 0, 0, 0], ["In", "4i", 0.293, 0, 0.7753], ["Ga", "4i", 0.373, 0, 0.3895]], "relaxed_in": "r²SCAN", "starting_structure": "a calculated one from the Alexandria database"}, "values": {"mean_charges_e": {"Mg": 1.46, "In": -0.94, "Ga": -1.52}, "charges_of_unlike_sites_e": {"Mg1": 1.49, "Mg2": 1.44, "In1": -1.19, "In2": -0.81}, "mean_basin_volumes_Å3": {"Mg": 8.2, "In": 33.6, "Ga": 31.7}}, "ground_state": {"method": "r²SCAN", "program": "our DFT code", "energy_above_hull_meV_per_atom": 41, "magnetic_order": "none"}, "notes_on_the_results": {"notes": ["The remaining notes are on the crystal's structure and ground state.", "The crystal's relaxation moved far from the starting structure."]}, "run_times": {"this_property": ["Our DFT code, r²SCAN single point with Bader charges (9 atoms, 540 k-points): 15 s on 16 vCPUs (AMD EPYC)."]}}